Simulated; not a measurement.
{"material": "MoRh₃ on SiGe(001)", "family": "metallic compounds on silicon and germanium", "design": {"semiconductor": "SiGe", "face": "(001)", "contact": "MoRh3"}, "name": "MoRh₃ on SiGe(001)", "semiconductor": "SiGe", "semiconductor_face": "(001)", "contact": "MoRh3", "contact_structure": "relaxed from COD 1523677", "contact_space_group": "P6_3/mmc", "spin": "none, so any magnetic order is left out", "terminating_element": null, "segregated_element": null, "method": "Periodic cells of alternating semiconductor and contact, each with two interfaces and its own orientation of the contact, which takes the strain. The learned potential PET-MAD chose each cell's endings and arrangement. Our DFT code then relaxed all but the semiconductor's middle in r²SCAN (PAW, 480 eV). A barrier joins r²SCAN's Fermi level to the bulk's HSE06 band edges through the electrostatic potential in that middle, with spin–orbit coupling in the valence edge. It and the interface energy are means of the cell's two interfaces. The interface energy is against the bulk semiconductor and the strained contact, whose strain energy is the learned potential's, at the chemical potentials given, which are in the middle of any range that is left free, and against the pure element for any added atoms. That with no reservoir has each cell at the potentials that favour it least, of those that the two crystals allow. A relaxation has settled once its forces are under 0.12 eV/Å and the next step promises under 0.03 eV, or once they are under 0.35 eV/Å and two steps have gained under 0.03 eV.", "check_against_measurements": {"summary": "This method failed its comparison with measurements on such contacts. Against published barriers of 12 compound contacts on Si and Ge, half of them sputtered nitrides and most with one reading, it was 0.30 eV off (root mean square). The difference between two contacts was 0.36 eV off, which is worse than the 0.26 eV of predicting none, and had the right sign in only 7 of 18 pairs that differ by 0.2 eV or more. Three of the nitrides, including the worst miss, had an amorphous layer at the interface, which the calculation lacks, but it fails without them too. SiGe and interface energies are unchecked. So these values are this method's, and aren't known to be a real contact's.", "properties": {}}, "notes": ["every interface is clean and at 0 K; the search lets the outer 3 to 4 Å of each crystal mix, which for a reactive metal can take up most or all of the contact, as that may be only 11 Å thick", "the search is short and can miss the lowest arrangement, and the barriers have no image lowering or band bending", "the k-mesh is shifted to leave out the zone's centre, so states at a band's very edge aren't sampled; a negative barrier means that the Fermi level lies in the band, and its size is rough", "VASP supplied the band edges' small steps from the k-mesh to the true extrema, and the spin–orbit shift", "SiGe is an ordered crystal, which stands for the alloy with equal parts"], "caution": "Some of these results are doubtful; see the notes after them.", "electron_barrier_eV": 0.78, "hole_barrier_eV": 0.26, "hse06_band_gap_eV": 1.03, "interface_energy_J_per_m2": -0.38, "interface_energy_with_no_reservoir_J_per_m2": -0.12, "values_are": "means over the cells", "cells_without_a_result": 0, "barrier_standard_error_eV": 0.08, "barrier_standard_error_is": "from the 0.14 eV by which such a contact's cells usually scatter", "chemical_potentials_against_the_elements_eV": {"Si": 0.01, "Ge": 0.01, "Mo": -0.54, "Rh": -0.17}, "cells": [{"contact_face": "(10-11)", "contact_strains_percent": [1.5, 0.8], "area_angstrom2": 107.6, "formula": "Ge63Mo24Rh87Si70", "electron_barrier_eV": 0.78, "hole_barrier_eV": 0.26, "interface_energy_J_per_m2": -0.2, "rough_electron_barriers_at_the_semiconductors_upper_and_lower_faces_from_the_field_in_its_middle_eV": [0.69, 0.86], "depth_of_the_deepest_atom_whose_bonding_differs_from_the_bulks_angstrom": 4.2, "k_mesh": [6, 2, 1], "largest_force_eV_per_angstrom": 0.041, "relaxation_settled": true, "thickest_mixed_layer_angstrom": 3.3, "contact_atoms": 111, "contact_atoms_over_3.6_angstrom_from_the_semiconductors": 52, "structure_from_the_learned_potential": {"lattice_angstrom": [[3.921, 3.921, 0.0], [-15.682, 11.762, 0.0], [0.66, -1.637, 39.716]], "species": ["Rh", "Rh", "Rh", "Rh", "Rh", "Rh", "Mo", "Mo", "Rh", "Rh", "Mo", "Rh", "Mo", "Rh", "Mo", "Rh", "Mo", "Rh", "Si", "Si", "Si", "Rh", "Rh", "Rh", "Rh", "Si", "Rh", "Ge", "Rh", "Si", "Rh", "Si", "Si", "Rh", "Rh", "Ge", "Rh", "Rh", "Ge", "Ge", "Ge", "Ge", "Rh", "Rh", "Ge", "Si", "Si", "Si", "Si", "Si", "Si", "Si", "Ge", "Ge", "Ge", "Ge", "Ge", "Ge", "Ge", "Si", "Si", "Si", "Si", "Si", "Si", "Si", "Ge", "Ge", "Ge", "Ge", "Ge", "Ge", "Ge", "Si", "Si", "Si", "Si", "Si", "Si", "Si", "Ge", "Ge", "Ge", "Ge", "Ge", "Ge", "Ge", "Si", "Si", "Si", "Si", "Si", "Si", "Si", "Ge", "Ge", "Ge", "Ge", "Ge", "Ge", "Ge", "Si", "Si", "Si", "Si", "Si", "Si", "Si", "Ge", "Ge", "Ge", "Ge", "Ge", "Ge", "Ge", "Si", "Si", "Si", "Si", "Si", "Si", "Si", "Ge", "Ge", "Ge", "Ge", "Ge", "Ge", "Ge", "Si", "Si", "Si", "Si", "Si", "Si", "Si", "Ge", "Ge", "Ge", "Ge", "Ge", "Ge", "Ge", "Si", "Si", "Si", "Si", "Si", "Si", "Si", "Ge", "Ge", "Ge", "Rh", "Rh", "Rh", "Ge", "Rh", "Rh", "Ge", "Si", "Ge", "Si", "Rh", "Ge", "Si", "Rh", "Rh", "Si", "Si", "Si", "Rh", "Si", "Rh", "Rh", "Rh", "Rh", "Rh", "Rh", "Rh", "Mo", "Rh", "Mo", "Mo", "Mo", "Rh", "Rh", "Rh", "Mo", "Mo", "Rh", "Rh", "Rh", "Rh", "Rh", "Rh", "Rh", "Rh", "Rh", "Rh", "Rh", "Rh", "Mo", "Mo", "Mo", "Rh", "Rh", "Rh", "Mo", "Mo", "Mo", "Rh", "Rh", "Rh", "Rh", "Rh", "Rh", "Rh", "Rh", "Rh", "Rh", "Rh", "Rh", "Rh", "Rh", "Rh", "Mo", "Mo", "Mo", "Rh", "Rh", "Rh", "Mo", "Mo", "Mo", "Rh", "Rh", "Rh", "Rh", "Rh", "Rh", "Rh", "Rh", "Rh"], "cartesian_positions_angstrom": [[-6.198, 4.995, -15.851], [-4.241, 7.015, -15.782], [-10.837, 9.66, -15.728], [-8.856, 11.568, -15.792], [0.281, 2.371, -15.689], [2.279, 4.346, -15.664], [-4.664, 9.498, -14.971], [-2.182, 2.851, -14.886], [-13.304, 10.129, -14.562], [-6.742, 7.47, -14.614], [-11.177, 12.037, -14.664], [-0.158, 4.864, -14.604], [-15.129, 11.884, -14.166], [-6.68, 11.316, -14.29], [-2.099, 6.631, -14.228], [-4.104, 4.839, -14.179], [-8.702, 9.385, -14.182], [-13.273, 14.001, -13.835], [-6.424, 5.37, -13.465], [0.05, 2.76, -13.282], [-6.306, 9.316, -13.148], [-4.305, 7.592, -12.956], [-11.173, 9.791, -12.913], [2.136, 4.976, -12.931], [-9.153, 11.719, -13.106], [-12.883, 11.946, -12.656], [-1.896, 4.103, -12.594], [0.059, 6.578, -12.705], [-9.843, 14.053, -11.463], [-9.755, 7.931, -12.211], [-7.518, 8.011, -11.734], [-3.851, 5.331, -11.891], [-12.182, 14.872, -11.879], [0.772, 1.258, -11.582], [-1.947, 6.491, -11.204], [-10.637, 11.47, -11.196], [-5.24, 9.715, -11.104], [-6.057, 5.495, -11.141], [-7.751, 10.019, -10.304], [-11.788, 8.775, -10.648], [-0.211, 4.647, -10.897], [-3.958, 7.739, -10.48], [-12.339, 13.073, -10.436], [1.976, 3.919, -10.228], [-7.445, 6.884, -9.604], [-1.099, 1.854, -9.116], [-10.322, 13.712, -9.18], [1.336, 1.882, -9.133], [-9.925, 9.87, -9.135], [-2.532, 5.953, -8.972], [-5.055, 5.857, -8.937], [-5.796, 9.906, -8.788], [-13.793, 11.714, -7.737], [-1.9, 3.863, -7.825], [-9.876, 11.812, -7.699], [1.978, 3.891, -7.65], [-5.813, 7.845, -7.548], [-9.814, 7.996, -7.543], [-1.884, 7.836, -7.574], [-7.912, 11.785, -6.256], [-3.835, 7.867, -6.19], [-7.819, 7.859, -6.212], [-0.007, 3.952, -6.307], [-3.812, 3.856, -6.275], [-11.824, 11.756, -6.296], [-0.002, -0.027, -6.256], [-11.762, 9.802, -4.852], [-7.841, 5.881, -4.852], [-7.841, 9.802, -4.852], [0.0, 5.881, -4.852], [-3.921, 5.881, -4.852], [-11.762, 13.722, -4.852], [0.0, 1.96, -4.852], [-5.881, 9.802, -3.465], [-1.96, 5.881, -3.465], [-5.881, 5.881, -3.465], [1.96, 1.96, -3.465], [-1.96, 1.96, -3.465], [-9.802, 9.802, -3.465], [-9.802, 13.722, -3.465], [-9.802, 7.841, -2.079], [-1.96, 7.841, -2.079], [-5.881, 7.841, -2.079], [1.96, 3.921, -2.079], [-1.96, 3.921, -2.079], [-9.802, 11.762, -2.079], [-13.722, 11.762, -2.079], [-3.921, 7.841, -0.693], [0.0, 3.921, -0.693], [-3.921, 3.921, -0.693], [-11.762, 11.762, -0.693], [0.0, 0.0, -0.693], [-7.841, 7.841, -0.693], [-7.841, 11.762, -0.693], [-7.841, 5.881, 0.693], [0.0, 5.881, 0.693], [-3.921, 5.881, 0.693], [-11.762, 13.722, 0.693], [0.0, 1.96, 0.693], [-7.841, 9.802, 0.693], [-11.762, 9.802, 0.693], [-1.96, 5.881, 2.079], [1.96, 1.96, 2.079], [-1.96, 1.96, 2.079], [-9.802, 9.802, 2.079], [-9.802, 13.722, 2.079], [-5.881, 5.881, 2.079], [-5.881, 9.802, 2.079], [-1.96, 7.841, 3.465], [1.96, 3.921, 3.465], [-1.96, 3.921, 3.465], [-9.802, 11.762, 3.465], [-13.722, 11.762, 3.465], [-5.881, 7.841, 3.465], [-9.802, 7.841, 3.465], [0.0, 3.921, 4.852], [-11.762, 11.762, 4.852], [0.0, 0.0, 4.852], [-7.841, 7.841, 4.852], [-7.841, 11.762, 4.852], [-3.921, 3.921, 4.852], [-3.921, 7.841, 4.852], [-0.011, 5.854, 6.259], [-11.804, 13.733, 6.305], [0.015, 1.959, 6.282], [-7.834, 9.805, 6.209], [-11.682, 9.817, 6.227], [-3.965, 5.879, 6.196], [-7.827, 5.874, 6.246], [-9.736, 13.785, 7.555], [-5.896, 9.791, 7.594], [-2.048, 5.762, 7.582], [-5.865, 5.826, 7.649], [-9.721, 9.877, 7.664], [-1.952, 1.94, 7.668], [1.901, 1.946, 7.821], [-9.784, 7.84, 8.934], [-1.899, 7.705, 8.944], [-5.866, 7.839, 8.954], [-9.662, 11.914, 8.994], [-2.186, 3.857, 9.081], [1.762, 3.989, 9.166], [-13.62, 11.657, 9.138], [-0.281, 4.606, 10.288], [-3.803, 7.906, 10.331], [-7.855, 7.581, 10.348], [-7.674, 12.313, 10.426], [-11.62, 12.016, 10.47], [-4.024, 3.099, 10.568], [-11.142, 14.386, 10.764], [-5.2, 5.452, 11.343], [-8.884, 9.68, 11.334], [2.873, 4.449, 11.466], [-5.804, 7.81, 11.598], [-3.718, 9.637, 11.827], [-11.127, 10.28, 12.108], [-9.517, 13.338, 12.291], [-3.097, 6.691, 12.299], [-7.695, 11.429, 12.589], [-0.184, 3.854, 12.563], [-2.458, 2.231, 12.653], [-13.112, 12.81, 12.781], [-6.024, 9.803, 12.842], [-4.24, 3.931, 12.858], [-8.228, 7.968, 13.005], [-11.331, 14.913, 13.227], [0.088, 1.582, 13.614], [2.03, 3.542, 13.706], [-2.572, 8.248, 13.993], [-4.511, 6.218, 14.088], [-9.271, 10.822, 14.204], [-10.958, 12.63, 14.245], [-11.05, 9.024, 14.28], [-12.952, 10.788, 14.36], [-6.227, 7.977, 14.412], [-1.866, 3.613, 14.394], [0.08, 5.528, 14.405], [-4.335, 9.95, 14.529], [-2.446, 6.161, 15.341], [-8.901, 8.694, 15.375], [-6.88, 10.553, 15.43], [-11.51, 15.172, 15.526], [-13.491, 13.242, 15.544], [-4.246, 4.0, 15.564], [-1.627, 1.391, 15.885], [0.358, 3.283, 15.926], [-8.783, 12.46, 16.002], [-6.085, 5.854, 16.023], [-4.251, 7.956, 16.202], [-10.851, 10.631, 16.217], [-6.687, 8.383, 17.058], [-11.263, 13.006, 17.073], [-13.242, 11.014, 17.09], [-2.069, 3.806, 17.053], [-0.117, 5.744, 17.059], [-4.701, 10.384, 17.105], [-10.523, 8.308, 17.565], [-3.929, 5.68, 17.602], [2.537, 3.076, 17.596], [-8.538, 10.284, 17.569], [-1.994, 7.617, 17.606], [0.605, 1.137, 17.602], [-9.031, 12.715, 18.68], [-6.403, 6.174, 18.668], [0.132, 3.551, 18.644], [-11.002, 10.772, 18.74], [-4.463, 8.152, 18.703], [-1.831, 1.595, 18.615], [-12.87, 12.64, 19.212], [-6.353, 10.042, 19.198], [-3.693, 3.462, 19.17], [-10.913, 14.589, 19.221], [-8.302, 8.084, 19.185], [-1.741, 5.422, 19.178], [0.4, 1.343, 20.254], [-8.778, 10.527, 20.271], [-2.212, 7.89, 20.241], [2.333, 3.294, 20.251], [-10.756, 8.55, 20.265], [-4.2, 5.905, 20.235], [-12.636, 10.418, 20.827], [-6.098, 7.815, 20.766], [0.472, 5.17, 20.756], [-10.649, 12.397, 20.832], [-4.109, 9.793, 20.77], [-1.471, 3.203, 20.756], [-11.129, 14.801, 21.877], [-8.541, 8.319, 21.819], [-1.985, 5.639, 21.782], [-13.089, 12.86, 21.895], [-6.554, 10.276, 21.842], [-3.9, 3.708, 21.804], [0.733, 2.959, 22.376], [-8.465, 12.154, 22.426], [-5.815, 5.595, 22.356], [-1.222, 0.99, 22.324], [-10.427, 10.178, 22.4], [-3.857, 7.548, 22.282], [-1.707, 3.452, 23.427], [-10.912, 12.569, 23.533], [-4.331, 10.058, 23.414], [0.233, 5.393, 23.427], [-12.853, 10.662, 23.52], [-6.31, 8.021, 23.396]]}, "structure_relaxed_in_r2scan": {"lattice_angstrom": [[3.921, 3.921, 0.0], [-15.682, 11.762, 0.0], [0.638, -1.694, 39.682]], "species": ["Rh", "Rh", "Rh", "Rh", "Rh", "Rh", "Mo", "Mo", "Rh", "Rh", "Mo", "Rh", "Mo", "Rh", "Mo", "Rh", "Mo", "Rh", "Si", "Si", "Si", "Rh", "Rh", "Rh", "Rh", "Si", "Rh", "Ge", "Rh", "Si", "Rh", "Si", "Si", "Rh", "Rh", "Ge", "Rh", "Rh", "Ge", "Ge", "Ge", "Ge", "Rh", "Rh", "Ge", "Si", "Si", "Si", "Si", "Si", "Si", "Si", "Ge", "Ge", "Ge", "Ge", "Ge", "Ge", "Ge", "Si", "Si", "Si", "Si", "Si", "Si", "Si", "Ge", "Ge", "Ge", "Ge", "Ge", "Ge", "Ge", "Si", "Si", "Si", "Si", "Si", "Si", "Si", "Ge", "Ge", "Ge", "Ge", "Ge", "Ge", "Ge", "Si", "Si", "Si", "Si", "Si", "Si", "Si", "Ge", "Ge", "Ge", "Ge", "Ge", "Ge", "Ge", "Si", "Si", "Si", "Si", "Si", "Si", "Si", "Ge", "Ge", "Ge", "Ge", "Ge", "Ge", "Ge", "Si", "Si", "Si", "Si", "Si", "Si", "Si", "Ge", "Ge", "Ge", "Ge", "Ge", "Ge", "Ge", "Si", "Si", "Si", "Si", "Si", "Si", "Si", "Ge", "Ge", "Ge", "Ge", "Ge", "Ge", "Ge", "Si", "Si", "Si", "Si", "Si", "Si", "Si", "Ge", "Ge", "Ge", "Rh", "Rh", "Rh", "Ge", "Rh", "Rh", "Ge", "Si", "Ge", "Si", "Rh", "Ge", "Si", "Rh", "Rh", "Si", "Si", "Si", "Rh", "Si", "Rh", "Rh", "Rh", "Rh", "Rh", "Rh", "Rh", "Mo", "Rh", "Mo", "Mo", "Mo", "Rh", "Rh", "Rh", "Mo", "Mo", "Rh", "Rh", "Rh", "Rh", "Rh", "Rh", "Rh", "Rh", "Rh", "Rh", "Rh", "Rh", "Mo", "Mo", "Mo", "Rh", "Rh", "Rh", "Mo", "Mo", "Mo", "Rh", "Rh", "Rh", "Rh", "Rh", "Rh", "Rh", "Rh", "Rh", "Rh", "Rh", "Rh", "Rh", "Rh", "Rh", "Mo", "Mo", "Mo", "Rh", "Rh", "Rh", "Mo", "Mo", "Mo", "Rh", "Rh", "Rh", "Rh", "Rh", "Rh", "Rh", "Rh", "Rh"], "cartesian_positions_angstrom": [[-6.129, 5.021, -15.84], [-4.118, 7.017, -15.76], [-10.764, 9.664, -15.724], [-8.781, 11.628, -15.786], [0.346, 2.393, -15.662], [2.339, 4.356, -15.696], [-4.562, 9.515, -14.922], [-2.093, 2.83, -14.843], [-13.259, 10.142, -14.617], [-6.614, 7.501, -14.62], [-11.12, 12.019, -14.688], [-0.11, 4.892, -14.68], [-15.095, 11.928, -14.194], [-6.605, 11.338, -14.28], [-1.993, 6.649, -14.208], [-3.981, 4.768, -14.222], [-8.633, 9.412, -14.121], [-13.1, 13.91, -13.934], [-6.188, 5.5, -13.456], [0.287, 2.922, -13.257], [-6.28, 9.33, -13.112], [-4.03, 7.821, -12.947], [-11.148, 9.825, -12.938], [2.001, 4.769, -12.928], [-9.076, 11.712, -13.134], [-12.843, 11.852, -12.678], [-1.79, 4.113, -12.594], [0.143, 6.599, -12.679], [-9.795, 13.975, -11.399], [-9.722, 7.975, -12.179], [-7.51, 8.042, -11.681], [-3.797, 5.419, -11.978], [-12.141, 14.84, -11.877], [0.864, 1.195, -11.722], [-1.885, 6.51, -11.187], [-10.578, 11.515, -11.227], [-5.222, 9.735, -11.07], [-6.026, 5.425, -11.109], [-7.722, 10.096, -10.362], [-11.666, 8.811, -10.63], [-0.099, 4.699, -10.892], [-3.993, 7.686, -10.478], [-12.329, 13.075, -10.4], [2.027, 3.882, -10.2], [-7.396, 6.809, -9.587], [-1.131, 1.792, -8.926], [-10.339, 13.708, -9.141], [1.272, 1.903, -9.113], [-9.892, 9.869, -9.119], [-2.505, 5.909, -8.972], [-4.971, 5.798, -8.939], [-5.739, 9.889, -8.764], [-13.797, 11.714, -7.733], [-1.904, 3.848, -7.784], [-9.875, 11.812, -7.683], [1.975, 3.842, -7.596], [-5.842, 7.809, -7.563], [-9.799, 7.988, -7.537], [-1.899, 7.802, -7.581], [-7.906, 11.786, -6.249], [-3.853, 7.872, -6.198], [-7.821, 7.858, -6.19], [-0.014, 3.953, -6.275], [-3.827, 3.863, -6.258], [-11.824, 11.753, -6.28], [0.012, -0.037, -6.234], [-11.762, 9.802, -4.852], [-7.841, 5.881, -4.852], [-7.841, 9.802, -4.852], [0.0, 5.881, -4.852], [-3.921, 5.881, -4.852], [-11.762, 13.722, -4.852], [0.0, 1.96, -4.852], [-5.881, 9.802, -3.465], [-1.96, 5.881, -3.465], [-5.881, 5.881, -3.465], [1.96, 1.96, -3.465], [-1.96, 1.96, -3.465], [-9.802, 9.802, -3.465], [-9.802, 13.722, -3.465], [-9.802, 7.841, -2.079], [-1.96, 7.841, -2.079], [-5.881, 7.841, -2.079], [1.96, 3.921, -2.079], [-1.96, 3.921, -2.079], [-9.802, 11.762, -2.079], [-13.722, 11.762, -2.079], [-3.921, 7.841, -0.693], [0.0, 3.921, -0.693], [-3.921, 3.921, -0.693], [-11.762, 11.762, -0.693], [0.0, 0.0, -0.693], [-7.841, 7.841, -0.693], [-7.841, 11.762, -0.693], [-7.841, 5.881, 0.693], [0.0, 5.881, 0.693], [-3.921, 5.881, 0.693], [-11.762, 13.722, 0.693], [0.0, 1.96, 0.693], [-7.841, 9.802, 0.693], [-11.762, 9.802, 0.693], [-1.96, 5.881, 2.079], [1.96, 1.96, 2.079], [-1.96, 1.96, 2.079], [-9.802, 9.802, 2.079], [-9.802, 13.722, 2.079], [-5.881, 5.881, 2.079], [-5.881, 9.802, 2.079], [-1.96, 7.841, 3.465], [1.96, 3.921, 3.465], [-1.96, 3.921, 3.465], [-9.802, 11.762, 3.465], [-13.722, 11.762, 3.465], [-5.881, 7.841, 3.465], [-9.802, 7.841, 3.465], [0.0, 3.921, 4.852], [-11.762, 11.762, 4.852], [0.0, 0.0, 4.852], [-7.841, 7.841, 4.852], [-7.841, 11.762, 4.852], [-3.921, 3.921, 4.852], [-3.921, 7.841, 4.852], [-0.006, 5.854, 6.267], [-11.803, 13.731, 6.301], [0.011, 1.971, 6.272], [-7.848, 9.798, 6.185], [-11.696, 9.819, 6.214], [-3.959, 5.88, 6.193], [-7.84, 5.879, 6.235], [-9.74, 13.774, 7.545], [-5.919, 9.805, 7.557], [-2.043, 5.775, 7.578], [-5.876, 5.836, 7.617], [-9.729, 9.86, 7.627], [-1.942, 1.966, 7.672], [1.895, 1.945, 7.805], [-9.819, 7.835, 8.913], [-1.941, 7.724, 8.926], [-5.895, 7.854, 8.913], [-9.647, 11.885, 8.963], [-2.183, 3.886, 9.104], [1.77, 4.004, 9.157], [-13.635, 11.663, 9.126], [-0.259, 4.65, 10.303], [-3.848, 7.94, 10.298], [-7.905, 7.592, 10.3], [-7.69, 12.334, 10.413], [-11.602, 12.012, 10.393], [-4.068, 3.16, 10.534], [-11.132, 14.363, 10.76], [-5.287, 5.52, 11.465], [-8.92, 9.712, 11.351], [2.868, 4.594, 11.502], [-5.883, 7.837, 11.533], [-3.795, 9.671, 11.761], [-11.239, 10.271, 12.038], [-9.58, 13.206, 12.282], [-3.121, 6.728, 12.306], [-7.654, 11.433, 12.576], [-0.177, 3.853, 12.571], [-2.543, 2.262, 12.593], [-13.047, 12.735, 12.791], [-6.015, 9.795, 12.832], [-4.292, 3.958, 12.87], [-8.262, 8.012, 13.006], [-11.37, 14.863, 13.162], [0.219, 1.57, 13.587], [2.048, 3.618, 13.718], [-2.598, 8.269, 13.999], [-4.499, 6.225, 14.108], [-9.142, 10.845, 14.285], [-10.913, 12.629, 14.279], [-11.018, 9.042, 14.251], [-12.921, 10.766, 14.343], [-6.219, 7.999, 14.393], [-1.852, 3.578, 14.343], [0.087, 5.533, 14.4], [-4.332, 9.985, 14.528], [-2.445, 6.155, 15.366], [-8.863, 8.685, 15.437], [-6.84, 10.575, 15.448], [-11.461, 15.163, 15.485], [-13.463, 13.251, 15.52], [-4.214, 3.979, 15.565], [-1.626, 1.406, 15.883], [0.399, 3.279, 15.892], [-8.746, 12.476, 16.048], [-6.065, 5.862, 16.008], [-4.232, 7.97, 16.197], [-10.815, 10.613, 16.203], [-6.642, 8.376, 17.049], [-11.229, 12.989, 17.043], [-13.207, 11.011, 17.062], [-2.055, 3.818, 17.018], [-0.109, 5.751, 17.046], [-4.645, 10.378, 17.108], [-10.477, 8.302, 17.582], [-3.906, 5.684, 17.588], [2.572, 3.068, 17.558], [-8.512, 10.284, 17.584], [-1.972, 7.617, 17.596], [0.638, 1.14, 17.558], [-9.009, 12.724, 18.703], [-6.367, 6.169, 18.677], [0.167, 3.54, 18.619], [-10.969, 10.751, 18.718], [-4.42, 8.137, 18.697], [-1.791, 1.577, 18.576], [-12.842, 12.628, 19.176], [-6.31, 10.03, 19.183], [-3.665, 3.462, 19.156], [-10.879, 14.577, 19.194], [-8.247, 8.068, 19.185], [-1.709, 5.407, 19.154], [0.424, 1.314, 20.218], [-8.732, 10.496, 20.27], [-2.175, 7.857, 20.246], [2.375, 3.276, 20.222], [-10.716, 8.536, 20.272], [-4.15, 5.892, 20.24], [-12.597, 10.422, 20.792], [-6.044, 7.798, 20.754], [0.516, 5.157, 20.71], [-10.621, 12.379, 20.786], [-4.063, 9.778, 20.75], [-1.437, 3.187, 20.714], [-11.091, 14.775, 21.834], [-8.484, 8.295, 21.821], [-1.928, 5.607, 21.765], [-13.083, 12.836, 21.86], [-6.498, 10.242, 21.819], [-3.869, 3.676, 21.789], [0.765, 2.922, 22.309], [-8.414, 12.123, 22.377], [-5.744, 5.562, 22.334], [-1.191, 0.971, 22.308], [-10.385, 10.166, 22.368], [-3.821, 7.542, 22.285], [-1.657, 3.395, 23.393], [-10.868, 12.553, 23.491], [-4.272, 10.006, 23.402], [0.292, 5.34, 23.355], [-12.821, 10.631, 23.472], [-6.24, 7.985, 23.392]]}}, {"contact_face": "(10-10)", "contact_strains_percent": [3.5, -5.9], "area_angstrom2": 92.2, "formula": "Ge48Mo17Rh69Si55", "electron_barrier_eV": 0.78, "hole_barrier_eV": 0.26, "interface_energy_J_per_m2": -0.61, "rough_electron_barriers_at_the_semiconductors_upper_and_lower_faces_from_the_field_in_its_middle_eV": [0.93, 0.62], "depth_of_the_deepest_atom_whose_bonding_differs_from_the_bulks_angstrom": 4.3, "k_mesh": [4, 4, 1], "largest_force_eV_per_angstrom": 0.053, "relaxation_settled": true, "thickest_mixed_layer_angstrom": 3.6, "contact_atoms": 86, "contact_atoms_over_3.6_angstrom_from_the_semiconductors": 33, "structure_from_the_learned_potential": {"lattice_angstrom": [[3.921, 7.841, 0.0], [-7.841, 7.841, 0.0], [-0.862, 5.524, 35.37]], "species": ["Mo", "Mo", "Mo", "Rh", "Rh", "Rh", "Rh", "Mo", "Rh", "Rh", "Rh", "Rh", "Rh", "Rh", "Rh", "Rh", "Si", "Si", "Si", "Rh", "Rh", "Rh", "Si", "Rh", "Ge", "Rh", "Mo", "Rh", "Rh", "Rh", "Ge", "Rh", "Ge", "Si", "Si", "Ge", "Rh", "Ge", "Ge", "Rh", "Rh", "Si", "Si", "Si", "Si", "Si", "Si", "Ge", "Ge", "Ge", "Ge", "Ge", "Ge", "Si", "Si", "Si", "Si", "Si", "Si", "Ge", "Ge", "Ge", "Ge", "Ge", "Ge", "Si", "Si", "Si", "Si", "Si", "Si", "Ge", "Ge", "Ge", "Ge", "Ge", "Ge", "Si", "Si", "Si", "Si", "Si", "Si", "Ge", "Ge", "Ge", "Ge", "Ge", "Ge", "Si", "Si", "Si", "Si", "Si", "Si", "Ge", "Ge", "Ge", "Ge", "Ge", "Ge", "Si", "Si", "Si", "Si", "Si", "Si", "Ge", "Ge", "Ge", "Ge", "Ge", "Ge", "Si", "Si", "Si", "Si", "Si", "Si", "Ge", "Ge", "Ge", "Ge", "Rh", "Rh", "Ge", "Rh", "Rh", "Ge", "Si", "Si", "Rh", "Si", "Si", "Rh", "Si", "Si", "Rh", "Rh", "Rh", "Si", "Rh", "Rh", "Rh", "Rh", "Rh", "Rh", "Rh", "Rh", "Mo", "Mo", "Mo", "Rh", "Rh", "Rh", "Rh", "Mo", "Rh", "Rh", "Rh", "Rh", "Mo", "Mo", "Mo", "Mo", "Rh", "Rh", "Rh", "Rh", "Rh", "Rh", "Rh", "Rh", "Rh", "Rh", "Rh", "Rh", "Rh", "Rh", "Rh", "Rh", "Mo", "Mo", "Mo", "Mo", "Rh", "Rh", "Rh", "Rh"], "cartesian_positions_angstrom": [[-3.286, 4.46, -15.426], [-4.229, 14.233, -15.38], [-1.319, 8.38, -15.381], [-3.757, 9.332, -15.338], [-1.772, 13.181, -15.311], [1.168, 7.449, -15.224], [-0.759, 3.442, -15.279], [-6.203, 10.322, -15.291], [-1.04, 5.985, -14.535], [-3.991, 11.852, -14.499], [-5.936, 7.845, -14.5], [-3.53, 6.803, -14.494], [1.378, 4.879, -14.455], [0.97, 10.002, -14.387], [-0.517, 0.932, -14.366], [-1.62, 10.694, -14.299], [-1.972, 4.155, -13.218], [-2.882, 8.724, -13.112], [-2.411, 13.654, -13.08], [-4.99, 9.834, -12.97], [-0.574, 8.475, -12.789], [2.985, 6.31, -12.75], [1.902, 8.483, -12.644], [0.188, 2.995, -12.604], [0.45, 6.27, -12.611], [-4.29, 4.636, -12.557], [-7.042, 8.238, -12.056], [-4.65, 7.389, -12.043], [-3.048, 11.673, -11.974], [-2.123, 6.237, -11.972], [-5.576, 11.897, -11.891], [-2.518, 2.577, -11.433], [-1.031, 10.389, -11.3], [-0.825, 4.395, -10.99], [-3.722, 13.909, -10.594], [-4.175, 9.343, -10.518], [2.454, 7.854, -10.359], [-4.048, 5.742, -10.379], [0.072, 2.038, -10.227], [-0.013, 6.442, -10.246], [-4.569, 11.864, -9.665], [-2.155, 9.811, -9.22], [1.872, 5.836, -9.127], [1.794, 9.891, -9.141], [-1.976, 5.871, -9.127], [-2.044, 13.698, -8.977], [-5.872, 9.826, -8.853], [-1.933, 7.863, -7.75], [1.981, 7.84, -7.692], [-2.031, 11.696, -7.669], [-2.029, 3.939, -7.652], [-5.858, 7.807, -7.566], [1.98, 3.952, -7.46], [-0.014, 0.008, -6.251], [-0.069, 3.929, -6.253], [0.002, 7.847, -6.309], [-3.973, 3.908, -6.258], [-3.859, 7.841, -6.256], [-3.895, 11.762, -6.178], [0.0, 1.96, -4.852], [0.0, 5.881, -4.852], [0.0, 9.802, -4.852], [-3.921, 5.881, -4.852], [-3.921, 9.802, -4.852], [-3.921, 13.722, -4.852], [-1.96, 13.722, -3.465], [-5.881, 9.802, -3.465], [1.96, 5.881, -3.465], [1.96, 9.802, -3.465], [-1.96, 5.881, -3.465], [-1.96, 9.802, -3.465], [-5.881, 7.841, -2.079], [1.96, 3.921, -2.079], [1.96, 7.841, -2.079], [-1.96, 3.921, -2.079], [-1.96, 7.841, -2.079], [-1.96, 11.762, -2.079], [-3.921, 3.921, -0.693], [-3.921, 7.841, -0.693], [-3.921, 11.762, -0.693], [0.0, 0.0, -0.693], [0.0, 3.921, -0.693], [0.0, 7.841, -0.693], [-3.921, 5.881, 0.693], [-3.921, 9.802, 0.693], [-3.921, 13.722, 0.693], [0.0, 1.96, 0.693], [0.0, 5.881, 0.693], [0.0, 9.802, 0.693], [1.96, 9.802, 2.079], [-1.96, 5.881, 2.079], [-1.96, 9.802, 2.079], [-5.881, 5.881, 2.079], [-5.881, 9.802, 2.079], [1.96, 5.881, 2.079], [-1.96, 3.921, 3.465], [-1.96, 7.841, 3.465], [-1.96, 11.762, 3.465], [-5.881, 7.841, 3.465], [1.96, 3.921, 3.465], [1.96, 7.841, 3.465], [0.0, 0.0, 4.852], [0.0, 3.921, 4.852], [0.0, 7.841, 4.852], [-3.921, 3.921, 4.852], [-3.921, 7.841, 4.852], [-3.921, 11.762, 4.852], [0.136, 2.025, 6.262], [-0.014, 5.834, 6.338], [0.063, 9.766, 6.265], [-3.962, 5.86, 6.205], [-3.896, 9.784, 6.156], [-4.077, 13.748, 6.274], [-5.957, 6.088, 7.502], [-1.976, 9.713, 7.554], [-5.696, 10.213, 7.67], [2.098, 9.711, 7.626], [-2.078, 5.726, 7.683], [1.905, 5.641, 7.902], [-2.677, 11.688, 8.694], [-5.816, 8.116, 8.796], [-2.292, 7.751, 8.931], [-2.304, 3.701, 9.105], [-4.58, 5.131, 9.217], [-5.066, 11.803, 9.38], [2.793, 8.14, 9.369], [1.213, 6.34, 10.076], [-4.129, 7.757, 10.607], [1.113, 2.858, 10.792], [-5.956, 6.238, 10.843], [-4.245, 10.068, 10.827], [-7.062, 8.278, 10.895], [-1.628, 9.484, 10.982], [0.821, 8.574, 10.969], [-1.257, 2.355, 11.03], [-3.21, 5.563, 11.051], [-0.563, 4.867, 11.027], [0.104, 10.907, 11.08], [-1.375, 7.07, 11.123], [-2.673, 11.835, 11.186], [-4.97, 13.199, 11.443], [2.031, 7.518, 12.728], [-4.763, 5.645, 12.82], [-2.96, 9.471, 12.847], [-3.388, 14.216, 12.885], [-5.403, 10.322, 12.894], [-2.308, 4.539, 12.911], [0.108, 3.627, 12.981], [-0.4, 8.606, 13.019], [-2.13, 2.131, 13.72], [-0.161, 6.1, 13.724], [-5.111, 7.977, 13.771], [0.258, 1.054, 13.702], [2.26, 5.045, 13.748], [-2.601, 7.048, 13.741], [-0.715, 11.053, 13.793], [-3.165, 11.844, 13.866], [-1.164, 4.094, 15.328], [0.825, 8.013, 15.294], [-4.136, 9.934, 15.325], [-6.07, 6.013, 15.311], [1.258, 3.085, 15.283], [3.228, 7.011, 15.251], [-1.663, 9.009, 15.293], [-3.592, 5.088, 15.258], [1.008, 5.538, 16.117], [-0.938, 1.614, 16.101], [-1.924, 11.419, 16.157], [-3.88, 7.486, 16.129], [-4.367, 12.414, 16.127], [-6.32, 8.481, 16.089], [0.562, 10.491, 16.104], [-1.391, 6.564, 16.095], [0.044, 3.566, 17.688], [1.985, 7.49, 17.674], [-2.898, 9.446, 17.705], [-4.856, 5.54, 17.716], [-5.34, 10.439, 17.659], [-3.387, 14.387, 17.656], [-0.428, 8.521, 17.654], [-2.388, 4.608, 17.712], [2.25, 5.04, 18.531], [0.279, 1.115, 18.587], [-0.658, 10.954, 18.585], [-2.651, 7.036, 18.598], [-3.144, 11.93, 18.487], [-5.115, 7.995, 18.527], [-2.169, 2.114, 18.484], [-0.199, 6.058, 18.508]]}, "structure_relaxed_in_r2scan": {"lattice_angstrom": [[3.921, 7.841, 0.0], [-7.841, 7.841, 0.0], [-0.85, 5.535, 35.384]], "species": ["Mo", "Mo", "Mo", "Rh", "Rh", "Rh", "Rh", "Mo", "Rh", "Rh", "Rh", "Rh", "Rh", "Rh", "Rh", "Rh", "Si", "Si", "Si", "Rh", "Rh", "Rh", "Si", "Rh", "Ge", "Rh", "Mo", "Rh", "Rh", "Rh", "Ge", "Rh", "Ge", "Si", "Si", "Ge", "Rh", "Ge", "Ge", "Rh", "Rh", "Si", "Si", "Si", "Si", "Si", "Si", "Ge", "Ge", "Ge", "Ge", "Ge", "Ge", "Si", "Si", "Si", "Si", "Si", "Si", "Ge", "Ge", "Ge", "Ge", "Ge", "Ge", "Si", "Si", "Si", "Si", "Si", "Si", "Ge", "Ge", "Ge", "Ge", "Ge", "Ge", "Si", "Si", "Si", "Si", "Si", "Si", "Ge", "Ge", "Ge", "Ge", "Ge", "Ge", "Si", "Si", "Si", "Si", "Si", "Si", "Ge", "Ge", "Ge", "Ge", "Ge", "Ge", "Si", "Si", "Si", "Si", "Si", "Si", "Ge", "Ge", "Ge", "Ge", "Ge", "Ge", "Si", "Si", "Si", "Si", "Si", "Si", "Ge", "Ge", "Ge", "Ge", "Rh", "Rh", "Ge", "Rh", "Rh", "Ge", "Si", "Si", "Rh", "Si", "Si", "Rh", "Si", "Si", "Rh", "Rh", "Rh", "Si", "Rh", "Rh", "Rh", "Rh", "Rh", "Rh", "Rh", "Rh", "Mo", "Mo", "Mo", "Rh", "Rh", "Rh", "Rh", "Mo", "Rh", "Rh", "Rh", "Rh", "Mo", "Mo", "Mo", "Mo", "Rh", "Rh", "Rh", "Rh", "Rh", "Rh", "Rh", "Rh", "Rh", "Rh", "Rh", "Rh", "Rh", "Rh", "Rh", "Rh", "Mo", "Mo", "Mo", "Mo", "Rh", "Rh", "Rh", "Rh"], "cartesian_positions_angstrom": [[-3.315, 4.467, -15.429], [-4.25, 14.223, -15.398], [-1.318, 8.382, -15.405], [-3.797, 9.339, -15.353], [-1.775, 13.195, -15.345], [1.134, 7.436, -15.264], [-0.768, 3.412, -15.289], [-6.216, 10.329, -15.306], [-1.082, 5.953, -14.556], [-4.007, 11.874, -14.52], [-5.955, 7.867, -14.477], [-3.507, 6.853, -14.504], [1.364, 4.878, -14.422], [0.957, 10.001, -14.399], [-0.553, 0.891, -14.342], [-1.634, 10.698, -14.31], [-1.969, 4.124, -13.222], [-2.895, 8.764, -13.13], [-2.426, 13.681, -13.112], [-5.003, 9.861, -12.964], [-0.597, 8.528, -12.82], [2.96, 6.358, -12.745], [1.886, 8.538, -12.594], [0.172, 2.983, -12.576], [0.419, 6.32, -12.63], [-4.317, 4.679, -12.618], [-7.016, 8.222, -12.01], [-4.611, 7.432, -12.049], [-3.133, 11.751, -11.993], [-2.077, 6.194, -12.012], [-5.63, 11.946, -11.886], [-2.609, 2.602, -11.437], [-1.096, 10.474, -11.302], [-0.866, 4.329, -10.967], [-3.703, 13.875, -10.61], [-4.181, 9.359, -10.504], [2.412, 7.848, -10.345], [-3.995, 5.775, -10.403], [0.048, 1.994, -10.216], [0.003, 6.325, -10.236], [-4.628, 11.856, -9.649], [-2.144, 9.773, -9.209], [1.87, 5.835, -9.055], [1.763, 9.906, -9.142], [-1.943, 5.866, -9.068], [-2.007, 13.677, -8.993], [-5.888, 9.82, -8.846], [-1.905, 7.863, -7.717], [2.0, 7.839, -7.674], [-2.048, 11.684, -7.674], [-2.046, 3.921, -7.638], [-5.836, 7.788, -7.584], [1.956, 3.921, -7.444], [0.017, 0.007, -6.245], [-0.094, 3.928, -6.23], [0.021, 7.846, -6.28], [-3.99, 3.907, -6.251], [-3.856, 7.842, -6.251], [-3.904, 11.757, -6.171], [0.0, 1.96, -4.852], [0.0, 5.881, -4.852], [0.0, 9.802, -4.852], [-3.921, 5.881, -4.852], [-3.921, 9.802, -4.852], [-3.921, 13.722, -4.852], [-1.96, 13.722, -3.465], [-5.881, 9.802, -3.465], [1.96, 5.881, -3.465], [1.96, 9.802, -3.465], [-1.96, 5.881, -3.465], [-1.96, 9.802, -3.465], [-5.881, 7.841, -2.079], [1.96, 3.921, -2.079], [1.96, 7.841, -2.079], [-1.96, 3.921, -2.079], [-1.96, 7.841, -2.079], [-1.96, 11.762, -2.079], [-3.921, 3.921, -0.693], [-3.921, 7.841, -0.693], [-3.921, 11.762, -0.693], [0.0, 0.0, -0.693], [0.0, 3.921, -0.693], [0.0, 7.841, -0.693], [-3.921, 5.881, 0.693], [-3.921, 9.802, 0.693], [-3.921, 13.722, 0.693], [0.0, 1.96, 0.693], [0.0, 5.881, 0.693], [0.0, 9.802, 0.693], [1.96, 9.802, 2.079], [-1.96, 5.881, 2.079], [-1.96, 9.802, 2.079], [-5.881, 5.881, 2.079], [-5.881, 9.802, 2.079], [1.96, 5.881, 2.079], [-1.96, 3.921, 3.465], [-1.96, 7.841, 3.465], [-1.96, 11.762, 3.465], [-5.881, 7.841, 3.465], [1.96, 3.921, 3.465], [1.96, 7.841, 3.465], [0.0, 0.0, 4.852], [0.0, 3.921, 4.852], [0.0, 7.841, 4.852], [-3.921, 3.921, 4.852], [-3.921, 7.841, 4.852], [-3.921, 11.762, 4.852], [0.17, 2.022, 6.258], [-0.019, 5.838, 6.332], [0.054, 9.759, 6.258], [-3.969, 5.86, 6.207], [-3.89, 9.785, 6.168], [-4.094, 13.756, 6.267], [-5.974, 6.137, 7.482], [-1.972, 9.696, 7.579], [-5.668, 10.239, 7.69], [2.102, 9.705, 7.564], [-2.077, 5.688, 7.702], [1.891, 5.625, 7.864], [-2.638, 11.71, 8.69], [-5.748, 8.132, 8.816], [-2.293, 7.709, 8.967], [-2.32, 3.614, 9.101], [-4.57, 5.23, 9.194], [-5.037, 11.863, 9.366], [2.805, 8.169, 9.368], [1.187, 6.356, 10.033], [-4.063, 7.864, 10.722], [1.142, 2.874, 10.759], [-5.918, 6.301, 10.822], [-4.168, 10.203, 10.836], [-7.038, 8.312, 10.882], [-1.621, 9.404, 10.961], [0.819, 8.565, 10.92], [-1.239, 2.317, 11.028], [-3.244, 5.541, 11.033], [-0.538, 4.807, 10.96], [0.112, 10.874, 11.067], [-1.379, 6.953, 11.213], [-2.534, 11.864, 11.225], [-5.037, 13.225, 11.428], [1.995, 7.534, 12.728], [-4.737, 5.743, 12.829], [-2.95, 9.504, 12.85], [-3.409, 14.184, 12.832], [-5.438, 10.291, 12.864], [-2.326, 4.583, 12.916], [0.067, 3.634, 12.975], [-0.393, 8.682, 12.976], [-2.144, 2.179, 13.708], [-0.17, 6.12, 13.729], [-5.124, 7.998, 13.789], [0.227, 1.037, 13.708], [2.232, 5.047, 13.717], [-2.568, 7.091, 13.783], [-0.744, 11.122, 13.796], [-3.199, 11.856, 13.863], [-1.164, 4.114, 15.337], [0.816, 8.015, 15.276], [-4.138, 9.936, 15.33], [-6.086, 6.02, 15.3], [1.256, 3.084, 15.253], [3.226, 7.015, 15.231], [-1.66, 9.036, 15.273], [-3.588, 5.11, 15.253], [1.006, 5.531, 16.12], [-0.944, 1.619, 16.102], [-1.932, 11.43, 16.161], [-3.886, 7.48, 16.146], [-4.376, 12.419, 16.13], [-6.325, 8.493, 16.088], [0.551, 10.505, 16.091], [-1.387, 6.594, 16.121], [0.028, 3.572, 17.688], [1.981, 7.492, 17.663], [-2.906, 9.452, 17.71], [-4.874, 5.538, 17.726], [-5.347, 10.45, 17.676], [-3.394, 14.404, 17.667], [-0.426, 8.547, 17.661], [-2.39, 4.629, 17.718], [2.248, 5.059, 18.54], [0.282, 1.135, 18.605], [-0.659, 10.953, 18.598], [-2.655, 7.046, 18.612], [-3.144, 11.944, 18.492], [-5.116, 7.998, 18.528], [-2.177, 2.128, 18.474], [-0.208, 6.074, 18.533]]}}, {"contact_face": "(10-10)", "contact_strains_percent": [1.5, -4.1], "area_angstrom2": 92.2, "formula": "Ge49Mo16Rh66Si55", "electron_barrier_eV": 0.78, "hole_barrier_eV": 0.25, "interface_energy_J_per_m2": -0.33, "rough_electron_barriers_at_the_semiconductors_upper_and_lower_faces_from_the_field_in_its_middle_eV": [0.71, 0.85], "depth_of_the_deepest_atom_whose_bonding_differs_from_the_bulks_angstrom": 4.3, "k_mesh": [6, 2, 1], "largest_force_eV_per_angstrom": 0.055, "relaxation_settled": true, "thickest_mixed_layer_angstrom": 2.6, "contact_atoms": 82, "contact_atoms_over_3.6_angstrom_from_the_semiconductors": 33, "structure_from_the_learned_potential": {"lattice_angstrom": [[3.921, 3.921, 0.0], [-11.762, 11.762, 0.0], [-1.855, 0.761, 35.281]], "species": ["Rh", "Mo", "Rh", "Rh", "Mo", "Rh", "Mo", "Mo", "Rh", "Rh", "Rh", "Rh", "Rh", "Rh", "Rh", "Rh", "Si", "Rh", "Rh", "Rh", "Rh", "Si", "Rh", "Si", "Si", "Rh", "Si", "Rh", "Si", "Rh", "Rh", "Ge", "Ge", "Ge", "Ge", "Ge", "Ge", "Rh", "Si", "Si", "Si", "Si", "Si", "Si", "Ge", "Ge", "Ge", "Ge", "Ge", "Ge", "Si", "Si", "Si", "Si", "Si", "Si", "Ge", "Ge", "Ge", "Ge", "Ge", "Ge", "Si", "Si", "Si", "Si", "Si", "Si", "Ge", "Ge", "Ge", "Ge", "Ge", "Ge", "Si", "Si", "Si", "Si", "Si", "Si", "Ge", "Ge", "Ge", "Ge", "Ge", "Ge", "Si", "Si", "Si", "Si", "Si", "Si", "Ge", "Ge", "Ge", "Ge", "Ge", "Ge", "Si", "Si", "Si", "Si", "Si", "Si", "Si", "Si", "Ge", "Ge", "Ge", "Ge", "Ge", "Ge", "Si", "Si", "Si", "Ge", "Ge", "Ge", "Si", "Ge", "Ge", "Si", "Rh", "Rh", "Ge", "Rh", "Rh", "Rh", "Rh", "Ge", "Si", "Si", "Si", "Si", "Rh", "Si", "Rh", "Si", "Rh", "Rh", "Rh", "Rh", "Rh", "Rh", "Rh", "Rh", "Mo", "Rh", "Mo", "Rh", "Mo", "Mo", "Rh", "Rh", "Rh", "Rh", "Rh", "Rh", "Mo", "Mo", "Mo", "Mo", "Rh", "Rh", "Rh", "Rh", "Rh", "Rh", "Rh", "Rh", "Rh", "Rh", "Rh", "Rh", "Rh", "Rh", "Rh", "Rh", "Mo", "Mo", "Mo", "Mo", "Rh", "Rh", "Rh", "Rh"], "cartesian_positions_angstrom": [[-5.987, 8.798, -15.306], [-3.985, 10.771, -15.252], [-3.089, 5.902, -15.132], [-0.104, 2.93, -15.142], [1.808, 4.88, -15.146], [-8.853, 11.714, -15.092], [-6.97, 13.642, -15.097], [-1.133, 7.814, -15.013], [0.337, 0.456, -14.494], [-2.596, 3.37, -14.415], [-0.595, 5.393, -14.332], [2.347, 2.471, -14.334], [-3.591, 8.408, -14.306], [-8.381, 9.236, -14.265], [-6.347, 11.162, -14.163], [-5.482, 6.38, -14.164], [-6.269, 8.802, -12.977], [-2.353, 6.535, -12.616], [-3.747, 10.871, -12.631], [-1.136, 1.873, -12.633], [-10.128, 10.855, -12.673], [-1.607, 4.288, -12.468], [-8.05, 12.711, -12.496], [1.227, 1.493, -12.517], [-2.268, 8.903, -12.355], [0.734, 3.937, -12.27], [3.186, 3.466, -12.24], [-0.078, 8.081, -12.222], [-5.584, 12.525, -12.246], [-4.423, 8.062, -11.698], [-6.048, 10.423, -11.261], [-8.414, 10.837, -11.012], [0.092, 6.009, -10.824], [-3.883, 5.924, -10.535], [0.045, 2.44, -10.38], [-7.864, 13.851, -10.303], [-3.814, 9.905, -10.241], [-8.033, 8.583, -10.271], [-1.847, 5.894, -9.189], [-1.999, 2.068, -9.145], [-6.176, 9.695, -9.018], [-5.827, 13.632, -9.028], [1.926, 1.985, -8.97], [-1.828, 9.81, -8.953], [-1.947, 3.981, -7.692], [-5.944, 11.679, -7.61], [-1.899, 7.787, -7.675], [1.96, 4.01, -7.678], [-9.81, 11.726, -7.635], [-5.851, 7.818, -7.573], [-7.866, 7.82, -6.245], [-7.878, 11.764, -6.214], [0.034, 7.844, -6.257], [-3.858, 7.843, -6.246], [-0.017, 0.004, -6.256], [-0.002, 3.939, -6.268], [-7.841, 9.802, -4.852], [-7.841, 13.722, -4.852], [-3.921, 5.881, -4.852], [-3.921, 9.802, -4.852], [0.0, 1.96, -4.852], [0.0, 5.881, -4.852], [-5.881, 5.881, -3.465], [-5.881, 9.802, -3.465], [1.96, 5.881, -3.465], [-1.96, 5.881, -3.465], [-9.802, 9.802, -3.465], [1.96, 1.96, -3.465], [-5.881, 7.841, -2.079], [-5.881, 11.762, -2.079], [-1.96, 3.921, -2.079], [-1.96, 7.841, -2.079], [-9.802, 11.762, -2.079], [1.96, 3.921, -2.079], [0.0, 7.841, -0.693], [-3.921, 7.841, -0.693], [0.0, 0.0, -0.693], [0.0, 3.921, -0.693], [-3.921, 11.762, -0.693], [-7.841, 11.762, -0.693], [-3.921, 5.881, 0.693], [-3.921, 9.802, 0.693], [0.0, 1.96, 0.693], [0.0, 5.881, 0.693], [-7.841, 9.802, 0.693], [-7.841, 13.722, 0.693], [1.96, 5.881, 2.079], [-1.96, 5.881, 2.079], [-9.802, 9.802, 2.079], [1.96, 1.96, 2.079], [-5.881, 5.881, 2.079], [-5.881, 9.802, 2.079], [-1.96, 3.921, 3.465], [-1.96, 7.841, 3.465], [-9.802, 11.762, 3.465], [1.96, 3.921, 3.465], [-5.881, 7.841, 3.465], [-5.881, 11.762, 3.465], [0.0, 0.0, 4.852], [0.0, 3.921, 4.852], [-3.921, 11.762, 4.852], [-7.841, 11.762, 4.852], [0.0, 7.841, 4.852], [-3.921, 7.841, 4.852], [-9.944, 10.112, 7.543], [-1.902, 6.19, 7.469], [-0.071, 1.92, 6.23], [0.147, 5.827, 6.32], [-7.822, 9.659, 6.455], [-7.927, 13.781, 6.146], [-3.891, 5.925, 6.184], [-3.893, 9.818, 6.266], [1.88, 2.519, 7.492], [-5.823, 6.15, 7.561], [2.049, 5.014, 7.795], [-6.924, 12.281, 8.882], [-5.125, 10.502, 8.484], [-0.387, 3.18, 8.974], [-6.519, 8.218, 8.498], [-1.581, 8.089, 8.953], [-9.593, 12.184, 8.75], [-2.17, 4.914, 9.339], [-10.304, 9.945, 11.204], [-1.43, 1.173, 10.146], [2.971, 2.712, 10.772], [-7.533, 7.214, 10.461], [-5.511, 9.07, 10.512], [-3.887, 4.353, 10.834], [-2.114, 6.582, 11.033], [-4.822, 6.648, 10.851], [-3.167, 8.774, 10.913], [-5.886, 11.488, 11.043], [0.174, 5.584, 10.971], [0.951, 0.719, 10.962], [-8.362, 11.933, 10.983], [-7.907, 9.56, 11.046], [0.546, 3.15, 11.297], [-1.793, 3.287, 11.182], [-0.06, -0.227, 12.912], [-5.902, 5.612, 12.8], [-3.906, 7.642, 12.901], [-8.751, 8.47, 12.97], [2.008, 1.667, 12.97], [-3.025, 2.704, 13.04], [-6.802, 10.481, 12.934], [-1.024, 4.744, 12.933], [-7.308, 12.999, 13.714], [-9.315, 10.969, 13.726], [1.435, 4.154, 13.778], [-0.483, 2.248, 13.757], [-4.372, 10.008, 13.814], [-1.502, 7.156, 13.828], [-3.471, 5.183, 13.814], [-6.322, 8.033, 13.85], [-5.889, 11.512, 15.357], [2.953, 2.694, 15.342], [-0.008, 5.635, 15.397], [-2.929, 8.582, 15.407], [-7.836, 9.555, 15.344], [0.978, 0.729, 15.318], [-1.955, 3.687, 15.365], [-4.895, 6.611, 15.399], [-8.347, 11.998, 16.116], [0.499, 3.182, 16.12], [-2.452, 6.126, 16.159], [-5.381, 9.066, 16.158], [-10.291, 10.052, 16.127], [-1.453, 1.236, 16.141], [-4.399, 4.173, 16.173], [-7.349, 7.103, 16.162], [-6.856, 10.546, 17.713], [1.946, 1.697, 17.741], [-0.999, 4.634, 17.754], [-3.927, 7.588, 17.778], [-8.824, 8.583, 17.718], [0.004, -0.246, 17.767], [-2.937, 2.695, 17.778], [-5.864, 5.642, 17.791], [-9.315, 11.053, 18.543], [-0.485, 2.194, 18.554], [-3.431, 5.156, 18.618], [-6.358, 8.08, 18.557], [-7.369, 12.985, 18.562], [1.453, 4.129, 18.506], [-1.495, 7.1, 18.538], [-4.385, 10.044, 18.564]]}, "structure_relaxed_in_r2scan": {"lattice_angstrom": [[3.921, 3.921, 0.0], [-11.762, 11.762, 0.0], [-1.891, 0.748, 35.251]], "species": ["Rh", "Mo", "Rh", "Rh", "Mo", "Rh", "Mo", "Mo", "Rh", "Rh", "Rh", "Rh", "Rh", "Rh", "Rh", "Rh", "Si", "Rh", "Rh", "Rh", "Rh", "Si", "Rh", "Si", "Si", "Rh", "Si", "Rh", "Si", "Rh", "Rh", "Ge", "Ge", "Ge", "Ge", "Ge", "Ge", "Rh", "Si", "Si", "Si", "Si", "Si", "Si", "Ge", "Ge", "Ge", "Ge", "Ge", "Ge", "Si", "Si", "Si", "Si", "Si", "Si", "Ge", "Ge", "Ge", "Ge", "Ge", "Ge", "Si", "Si", "Si", "Si", "Si", "Si", "Ge", "Ge", "Ge", "Ge", "Ge", "Ge", "Si", "Si", "Si", "Si", "Si", "Si", "Ge", "Ge", "Ge", "Ge", "Ge", "Ge", "Si", "Si", "Si", "Si", "Si", "Si", "Ge", "Ge", "Ge", "Ge", "Ge", "Ge", "Si", "Si", "Si", "Si", "Si", "Si", "Si", "Si", "Ge", "Ge", "Ge", "Ge", "Ge", "Ge", "Si", "Si", "Si", "Ge", "Ge", "Ge", "Si", "Ge", "Ge", "Si", "Rh", "Rh", "Ge", "Rh", "Rh", "Rh", "Rh", "Ge", "Si", "Si", "Si", "Si", "Rh", "Si", "Rh", "Si", "Rh", "Rh", "Rh", "Rh", "Rh", "Rh", "Rh", "Rh", "Mo", "Rh", "Mo", "Rh", "Mo", "Mo", "Rh", "Rh", "Rh", "Rh", "Rh", "Rh", "Mo", "Mo", "Mo", "Mo", "Rh", "Rh", "Rh", "Rh", "Rh", "Rh", "Rh", "Rh", "Rh", "Rh", "Rh", "Rh", "Rh", "Rh", "Rh", "Rh", "Mo", "Mo", "Mo", "Mo", "Rh", "Rh", "Rh", "Rh"], "cartesian_positions_angstrom": [[-5.946, 8.783, -15.295], [-3.964, 10.757, -15.26], [-3.063, 5.935, -15.127], [-0.066, 2.94, -15.105], [1.858, 4.891, -15.156], [-8.78, 11.698, -15.069], [-6.921, 13.659, -15.086], [-1.1, 7.827, -15.012], [0.403, 0.462, -14.512], [-2.566, 3.372, -14.413], [-0.55, 5.414, -14.352], [2.396, 2.496, -14.345], [-3.546, 8.443, -14.29], [-8.359, 9.207, -14.276], [-6.3, 11.153, -14.129], [-5.44, 6.382, -14.133], [-6.236, 8.882, -12.942], [-2.314, 6.555, -12.687], [-3.708, 10.927, -12.655], [-1.067, 1.872, -12.683], [-10.05, 10.895, -12.685], [-1.55, 4.3, -12.48], [-7.98, 12.768, -12.503], [1.288, 1.511, -12.554], [-2.2, 8.896, -12.35], [0.776, 3.935, -12.284], [3.262, 3.464, -12.177], [-0.018, 8.072, -12.19], [-5.562, 12.561, -12.27], [-4.349, 8.066, -11.721], [-5.951, 10.458, -11.204], [-8.35, 10.968, -10.964], [0.092, 6.02, -10.763], [-3.858, 5.942, -10.507], [0.04, 2.404, -10.419], [-7.887, 13.847, -10.224], [-3.729, 9.939, -10.304], [-7.988, 8.66, -10.334], [-1.846, 5.887, -9.149], [-1.996, 2.05, -9.12], [-6.276, 9.728, -8.997], [-5.808, 13.586, -9.034], [1.888, 1.919, -8.954], [-1.798, 9.807, -8.924], [-1.954, 3.967, -7.666], [-5.984, 11.68, -7.577], [-1.913, 7.788, -7.653], [1.938, 3.973, -7.678], [-9.832, 11.675, -7.629], [-5.869, 7.837, -7.577], [-7.875, 7.818, -6.24], [-7.91, 11.766, -6.192], [0.024, 7.843, -6.243], [-3.88, 7.847, -6.237], [-0.031, -0.012, -6.252], [-0.007, 3.937, -6.255], [-7.841, 9.802, -4.852], [-7.841, 13.722, -4.852], [-3.921, 5.881, -4.852], [-3.921, 9.802, -4.852], [0.0, 1.96, -4.852], [0.0, 5.881, -4.852], [-5.881, 5.881, -3.465], [-5.881, 9.802, -3.465], [1.96, 5.881, -3.465], [-1.96, 5.881, -3.465], [-9.802, 9.802, -3.465], [1.96, 1.96, -3.465], [-5.881, 7.841, -2.079], [-5.881, 11.762, -2.079], [-1.96, 3.921, -2.079], [-1.96, 7.841, -2.079], [-9.802, 11.762, -2.079], [1.96, 3.921, -2.079], [0.0, 7.841, -0.693], [-3.921, 7.841, -0.693], [0.0, 0.0, -0.693], [0.0, 3.921, -0.693], [-3.921, 11.762, -0.693], [-7.841, 11.762, -0.693], [-3.921, 5.881, 0.693], [-3.921, 9.802, 0.693], [0.0, 1.96, 0.693], [0.0, 5.881, 0.693], [-7.841, 9.802, 0.693], [-7.841, 13.722, 0.693], [1.96, 5.881, 2.079], [-1.96, 5.881, 2.079], [-9.802, 9.802, 2.079], [1.96, 1.96, 2.079], [-5.881, 5.881, 2.079], [-5.881, 9.802, 2.079], [-1.96, 3.921, 3.465], [-1.96, 7.841, 3.465], [-9.802, 11.762, 3.465], [1.96, 3.921, 3.465], [-5.881, 7.841, 3.465], [-5.881, 11.762, 3.465], [0.0, 0.0, 4.852], [0.0, 3.921, 4.852], [-3.921, 11.762, 4.852], [-7.841, 11.762, 4.852], [0.0, 7.841, 4.852], [-3.921, 7.841, 4.852], [-9.948, 10.105, 7.603], [-1.889, 6.228, 7.492], [-0.074, 1.922, 6.217], [0.143, 5.836, 6.309], [-7.84, 9.652, 6.474], [-7.922, 13.78, 6.158], [-3.862, 5.926, 6.18], [-3.877, 9.815, 6.255], [1.856, 2.58, 7.466], [-5.803, 6.166, 7.527], [2.048, 5.034, 7.727], [-6.972, 12.168, 8.776], [-5.094, 10.473, 8.475], [-0.406, 3.192, 8.965], [-6.519, 8.211, 8.49], [-1.543, 8.159, 8.972], [-9.533, 12.224, 8.712], [-2.104, 4.992, 9.404], [-10.288, 9.982, 11.257], [-1.455, 1.147, 10.072], [2.987, 2.718, 10.81], [-7.563, 7.241, 10.452], [-5.504, 9.064, 10.505], [-3.813, 4.483, 10.857], [-1.954, 6.665, 11.106], [-4.85, 6.673, 10.834], [-3.16, 8.778, 10.783], [-5.906, 11.532, 10.988], [0.212, 5.498, 10.926], [0.958, 0.678, 10.992], [-8.343, 11.963, 10.968], [-7.918, 9.562, 11.031], [0.554, 3.102, 11.302], [-1.782, 3.261, 11.172], [-0.054, -0.245, 12.956], [-5.937, 5.582, 12.737], [-3.888, 7.648, 12.836], [-8.745, 8.444, 12.946], [2.01, 1.664, 12.989], [-3.062, 2.7, 12.992], [-6.777, 10.467, 12.879], [-1.027, 4.737, 12.918], [-7.308, 12.983, 13.703], [-9.286, 10.95, 13.713], [1.432, 4.15, 13.762], [-0.501, 2.248, 13.721], [-4.359, 9.994, 13.785], [-1.514, 7.139, 13.838], [-3.511, 5.185, 13.787], [-6.303, 8.009, 13.827], [-5.888, 11.5, 15.307], [2.947, 2.679, 15.322], [-0.015, 5.627, 15.369], [-2.935, 8.572, 15.36], [-7.827, 9.528, 15.331], [0.981, 0.712, 15.313], [-1.978, 3.679, 15.33], [-4.897, 6.603, 15.387], [-8.34, 11.984, 16.098], [0.492, 3.171, 16.092], [-2.458, 6.116, 16.145], [-5.378, 9.067, 16.13], [-10.292, 10.036, 16.1], [-1.457, 1.226, 16.099], [-4.401, 4.161, 16.151], [-7.359, 7.087, 16.141], [-6.855, 10.538, 17.692], [1.941, 1.685, 17.73], [-0.992, 4.631, 17.747], [-3.925, 7.585, 17.757], [-8.846, 8.559, 17.698], [0.005, -0.253, 17.743], [-2.936, 2.68, 17.761], [-5.865, 5.627, 17.778], [-9.322, 11.036, 18.51], [-0.48, 2.19, 18.53], [-3.428, 5.142, 18.589], [-6.37, 8.068, 18.506], [-7.372, 12.97, 18.562], [1.465, 4.121, 18.483], [-1.489, 7.097, 18.533], [-4.394, 10.039, 18.554]]}}], "notes_on_the_results": {"notes": ["at hole barriers under 0.13 eV the Fermi level is inside r²SCAN's own valence band, whose holes may hold the barrier up", "in all of its cells the two crystals have mixed, so the interface isn't abrupt: the barrier there is that of the mixed layer found, and not of the contact's own crystal and face, and the interface energy includes the heat of that reaction, as far as this thin cell and short search let it go", "the search could add or remove atoms at the chemical potentials given, as if from a reservoir, and the interface energy includes what that gained; had the two crystals been their only source, with pure elements left over, the same cells would give −0.12 J/m², or less if those elements reacted in turn"]}, "run_times": ["structure search with the learned potential PET-MAD, 4 runs (184 to 244 atoms): 931 to 1,235 s each on 16 vCPUs (AMD EPYC).", "r²SCAN relaxation in our DFT code (244 atoms): 508 s on 60 vCPUs (Intel Xeon).", "r²SCAN single point in our DFT code (244 atoms): 728 s on 60 vCPUs (AMD EPYC).", "r²SCAN relaxation in our DFT code, 2 runs (186 to 189 atoms): 285 to 489 s each on 16 vCPUs (AMD EPYC, Intel Xeon).", "r²SCAN single point in our DFT code, 2 runs (186 to 189 atoms): 193 to 215 s each on 60 vCPUs (AMD EPYC, Intel Xeon)."]}